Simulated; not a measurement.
{"material": "amorphous Al₀.₇Si₀.₃O₀.₆₆N₀.₆₆ on GaN", "family": "amorphous insulators on GaN and silicon carbide", "design": {"channel": "GaN", "host": "Al", "guest": "Si", "share": 0.3, "nitrogen": 0.5}, "what": "one periodic stack of amorphous Al₀.₇Si₀.₃O₀.₆₆N₀.₆₆ and GaN(0001), with two interfaces", "formula": "Al42Ga120H18N164O42Si18", "method": "Quenched from the melt with the learned potential PET-MAD, and partly relaxed in r²SCAN with the channel's inner planes held. The barriers use this stack's line-up, HSE06 edges for the channel, and dielectric-dependent PBE0 edges for the vibrating glass. The channel is two mirrored halves, whose backs are capped with hydrogen and face each other across a gap.", "check_against_measurements": {"summary": "Barriers for holes were compared with 18 photoemission values from three groups, mostly of simple oxides on GaN. A change of insulator within one group's values was 0.63 eV off, against 1.03 eV for predicting no change, but among the metal oxides alone it was hardly better than predicting no change. Barriers for electrons failed the same check (1.6 eV off, no better than no change), and oxynitrides, the interface's own dipole and the other properties are unchecked.", "properties": {"barrier for holes": {"bar": "missed, with an error in a change of 0.63 eV, where 0.5 was allowed and predicting no change gives 1.03", "least_change_taken_as_resolved": "0.65 eV"}}, "failed": {"barrier for electrons": "an error in a change of 1.63 eV, against a bar of 0.50 and 1.60 for predicting no change"}}, "known_limit": "Against 12 measured cases on GaN and SiC, ten of this method's conduction edges were within about 0.8 eV, as often high as low. MgO's was about 3 eV too low, and that of an oxide of Al and Ti 1.5 eV too high. So a change in the barrier for electrons between insulators was no better than predicting none.", "caveats": ["By our own rule, a cell is partly crystallised if its cations' strongest Bragg peak is over half a perfect crystal's. Glassy ones have 0.15 to 0.4 of it, and some lie between.", "The hybrid's gaps of these glasses can miss those of real films by about 2 eV either way. Silica's is 9.9 eV against a measured 8.9 (Afanas'ev and Stesmans, 2000), and MgO's barriers on GaN are 2.3 eV for holes and 0.1 for electrons, against a measured 1.2 and 2.8 (Supardan and colleagues, 2019)."], "against_photoemission": "This very pair wasn't compared. In the check's Al₂O₃ on GaN, the insulator's conduction edge over the channel's valence edge is 0.13 eV above the median of 3 series of measurements (whose values span 0.8 eV), and the barrier for holes is within 0.1 eV of the median of 2 series of measurements (whose values span 0.8 eV). Nitrogen moves the valence edge, and this design may miss by another amount.", "quench_ps": 13.8, "partly_crystallised": false, "strongest_bragg_peak_of_the_cations": 0.236, "barriers_ev": {"electrons": 2.421, "holes": -0.203}, "r2scan_gap_at_one_k_point_ev": 0.915, "largest_force_left_ev_angstrom": 0.128, "structure_from_learned_potential": {"lattice_angstrom": [[9.567, 5.524, 0.0], [-9.567, 5.524, 0.0], [0.0, 0.0, 45.608]], "sites_fractional": [["Ga", 0.0033, 0.5015, 0.6196], ["Ga", 0.1646, 0.8362, 0.6131], ["Ga", 0.9949, 0.0009, 0.6141], ["Ga", 0.1675, 0.3335, 0.6153], ["Ga", 0.3338, 0.6616, 0.6153], ["Ga", 0.3378, 0.1673, 0.6132], ["Ga", 0.4997, 0.497, 0.6131], ["Ga", 0.6644, 0.8344, 0.6145], ["Ga", 0.4973, 0.9927, 0.614], ["Ga", 0.6725, 0.3423, 0.6149], ["Ga", 0.838, 0.6703, 0.6135], ["Ga", 0.8338, 0.167, 0.6149], ["N", 0.1676, 0.6673, 0.6033], ["N", 0.3349, 0.9984, 0.6003], ["N", 0.1674, 0.166, 0.6021], ["N", 0.3328, 0.4974, 0.5997], ["N", 0.4964, 0.8292, 0.5998], ["N", 0.5012, 0.3333, 0.5993], ["N", 0.6676, 0.6675, 0.6021], ["N", 0.8302, 0.0021, 0.5998], ["N", 0.6646, 0.1655, 0.6032], ["N", 0.8436, 0.506, 0.6004], ["N", 0.0005, 0.8373, 0.5994], ["N", 0.0, 0.3346, 0.6025], ["Ga", 0.1661, 0.6656, 0.5591], ["Ga", 0.3337, 0.9997, 0.5575], ["Ga", 0.1667, 0.1669, 0.5584], ["Ga", 0.3331, 0.4997, 0.5576], ["Ga", 0.4992, 0.8324, 0.5576], ["Ga", 0.5005, 0.3335, 0.5573], ["Ga", 0.6669, 0.6668, 0.5582], ["Ga", 0.833, 0.0005, 0.5576], ["Ga", 0.6666, 0.1667, 0.5587], ["Ga", 0.8356, 0.5009, 0.5583], ["Ga", 1.0, 0.8339, 0.5572], ["Ga", 0.0001, 0.3343, 0.5589], ["N", 0.0, 0.5, 0.5442], ["N", 0.1667, 0.8333, 0.5442], ["N", 0.0, 0.0, 0.5442], ["N", 0.1667, 0.3333, 0.5442], ["N", 0.3333, 0.6667, 0.5442], ["N", 0.3333, 0.1667, 0.5442], ["N", 0.5, 0.5, 0.5442], ["N", 0.6667, 0.8333, 0.5442], ["N", 0.5, 0.0, 0.5442], ["N", 0.6667, 0.3333, 0.5442], ["N", 0.8333, 0.6667, 0.5442], ["N", 0.8333, 0.1667, 0.5442], ["Ga", 0.0, 0.5, 0.5013], ["Ga", 0.1667, 0.8333, 0.5013], ["Ga", 0.0, 0.0, 0.5013], ["Ga", 0.1667, 0.3333, 0.5013], ["Ga", 0.3333, 0.6667, 0.5013], ["Ga", 0.3333, 0.1667, 0.5013], ["Ga", 0.5, 0.5, 0.5013], ["Ga", 0.6667, 0.8333, 0.5013], ["Ga", 0.5, 0.0, 0.5013], ["Ga", 0.6667, 0.3333, 0.5013], ["Ga", 0.8333, 0.6667, 0.5013], ["Ga", 0.8333, 0.1667, 0.5013], ["N", 0.1667, 0.6667, 0.4873], ["N", 0.3333, 1.0, 0.4873], ["N", 0.1667, 0.1667, 0.4873], ["N", 0.3333, 0.5, 0.4873], ["N", 0.5, 0.8333, 0.4873], ["N", 0.5, 0.3333, 0.4873], ["N", 0.6667, 0.6667, 0.4873], ["N", 0.8333, 1.0, 0.4873], ["N", 0.6667, 0.1667, 0.4873], ["N", 0.8333, 0.5, 0.4873], ["N", 0.0, 0.8333, 0.4873], ["N", 1.0, 0.3333, 0.4873], ["Ga", 0.1667, 0.6667, 0.4444], ["Ga", 0.3333, 1.0, 0.4444], ["Ga", 0.1667, 0.1667, 0.4444], ["Ga", 0.3333, 0.5, 0.4444], ["Ga", 0.5, 0.8333, 0.4444], ["Ga", 0.5, 0.3333, 0.4444], ["Ga", 0.6667, 0.6667, 0.4444], ["Ga", 0.8333, 1.0, 0.4444], ["Ga", 0.6667, 0.1667, 0.4444], ["Ga", 0.8333, 0.5, 0.4444], ["Ga", 0.0, 0.8333, 0.4444], ["Ga", 1.0, 0.3333, 0.4444], ["N", 0.0, 0.5, 0.4303], ["N", 0.1667, 0.8333, 0.4303], ["N", 0.0, 0.0, 0.4303], ["N", 0.1667, 0.3333, 0.4303], ["N", 0.3333, 0.6667, 0.4303], ["N", 0.3333, 0.1667, 0.4303], ["N", 0.5, 0.5, 0.4303], ["N", 0.6667, 0.8333, 0.4303], ["N", 0.5, 0.0, 0.4303], ["N", 0.6667, 0.3333, 0.4303], ["N", 0.8333, 0.6667, 0.4303], ["N", 0.8333, 0.1667, 0.4303], ["Ga", 0.0, 0.5, 0.3874], ["Ga", 0.1667, 0.8333, 0.3874], ["Ga", 0.0, 0.0, 0.3874], ["Ga", 0.1667, 0.3333, 0.3874], ["Ga", 0.3333, 0.6667, 0.3874], ["Ga", 0.3333, 0.1667, 0.3874], ["Ga", 0.5, 0.5, 0.3874], ["Ga", 0.6667, 0.8333, 0.3874], ["Ga", 0.5, 0.0, 0.3874], ["Ga", 0.6667, 0.3333, 0.3874], ["Ga", 0.8333, 0.6667, 0.3874], ["Ga", 0.8333, 0.1667, 0.3874], ["N", 0.1667, 0.6667, 0.3734], ["N", 0.3333, 1.0, 0.3734], ["N", 0.1667, 0.1667, 0.3734], ["N", 0.3333, 0.5, 0.3734], ["N", 0.5, 0.8333, 0.3734], ["N", 0.5, 0.3333, 0.3734], ["N", 0.6667, 0.6667, 0.3734], ["N", 0.8333, 1.0, 0.3734], ["N", 0.6667, 0.1667, 0.3734], ["N", 0.8333, 0.5, 0.3734], ["N", 0.0, 0.8333, 0.3734], ["N", 1.0, 0.3333, 0.3734], ["H", 0.3333, 1.0, 0.351], ["H", 0.1667, 0.1667, 0.351], ["H", 0.3333, 0.5, 0.351], ["H", 0.5, 0.8333, 0.351], ["H", 0.6667, 0.6667, 0.351], ["H", 0.6667, 0.1667, 0.351], ["H", 0.8333, 0.5, 0.351], ["H", 0.0, 0.8333, 0.351], ["H", 1.0, 0.3333, 0.351], ["Ga", 0.017, 0.4992, 0.9993], ["Ga", 0.1727, 0.832, 0.0012], ["Ga", 0.0042, 0.9978, 0.0025], ["Ga", 0.1746, 0.3229, 0.0025], ["Ga", 0.3172, 0.6502, 0.0003], ["Ga", 0.3342, 0.157, 0.0002], ["Ga", 0.491, 0.4873, 0.9995], ["Ga", 0.6762, 0.8468, 0.998], ["Ga", 0.4989, 0.9927, 0.9949], ["Ga", 0.6733, 0.336, 0.9997], ["Ga", 0.8264, 0.6683, 0.999], ["Ga", 0.8249, 0.1464, 0.999], ["N", 0.1658, 0.6673, 0.0169], ["N", 0.339, 0.995, 0.0142], ["N", 0.1704, 0.1551, 0.0165], ["N", 0.3353, 0.4988, 0.0159], ["N", 0.4952, 0.825, 0.0104], ["N", 0.5011, 0.3245, 0.0137], ["N", 0.6616, 0.6679, 0.013], ["N", 0.8407, 0.9955, 0.0172], ["N", 0.6656, 0.163, 0.0119], ["N", 0.8408, 0.5034, 0.0109], ["N", 0.0005, 0.8275, 0.0121], ["N", 0.9965, 0.3208, 0.0122], ["Ga", 0.1669, 0.6671, 0.0584], ["Ga", 0.335, 0.9997, 0.0567], ["Ga", 0.1674, 0.1651, 0.0582], ["Ga", 0.3347, 0.5009, 0.0579], ["Ga", 0.4993, 0.8325, 0.0553], ["Ga", 0.4997, 0.3319, 0.0568], ["Ga", 0.6656, 0.6676, 0.0561], ["Ga", 0.8339, 0.9994, 0.0585], ["Ga", 0.6659, 0.1654, 0.0559], ["Ga", 0.8348, 0.5009, 0.0561], ["Ga", 0.0002, 0.8324, 0.0567], ["Ga", 0.9989, 0.331, 0.0562], ["N", 0.0, 0.5, 0.071], ["N", 0.1667, 0.8333, 0.071], ["N", 0.0, 0.0, 0.071], ["N", 0.1667, 0.3333, 0.071], ["N", 0.3333, 0.6667, 0.071], ["N", 0.3333, 0.1667, 0.071], ["N", 0.5, 0.5, 0.071], ["N", 0.6667, 0.8333, 0.071], ["N", 0.5, 0.0, 0.071], ["N", 0.6667, 0.3333, 0.071], ["N", 0.8333, 0.6667, 0.071], ["N", 0.8333, 0.1667, 0.071], ["Ga", 0.0, 0.5, 0.1139], ["Ga", 0.1667, 0.8333, 0.1139], ["Ga", 0.0, 0.0, 0.1139], ["Ga", 0.1667, 0.3333, 0.1139], ["Ga", 0.3333, 0.6667, 0.1139], ["Ga", 0.3333, 0.1667, 0.1139], ["Ga", 0.5, 0.5, 0.1139], ["Ga", 0.6667, 0.8333, 0.1139], ["Ga", 0.5, 0.0, 0.1139], ["Ga", 0.6667, 0.3333, 0.1139], ["Ga", 0.8333, 0.6667, 0.1139], ["Ga", 0.8333, 0.1667, 0.1139], ["N", 0.1667, 0.6667, 0.1279], ["N", 0.3333, 1.0, 0.1279], ["N", 0.1667, 0.1667, 0.1279], ["N", 0.3333, 0.5, 0.1279], ["N", 0.5, 0.8333, 0.1279], ["N", 0.5, 0.3333, 0.1279], ["N", 0.6667, 0.6667, 0.1279], ["N", 0.8333, 1.0, 0.1279], ["N", 0.6667, 0.1667, 0.1279], ["N", 0.8333, 0.5, 0.1279], ["N", 0.0, 0.8333, 0.1279], ["N", 1.0, 0.3333, 0.1279], ["Ga", 0.1667, 0.6667, 0.1708], ["Ga", 0.3333, 1.0, 0.1708], ["Ga", 0.1667, 0.1667, 0.1708], ["Ga", 0.3333, 0.5, 0.1708], ["Ga", 0.5, 0.8333, 0.1708], ["Ga", 0.5, 0.3333, 0.1708], ["Ga", 0.6667, 0.6667, 0.1708], ["Ga", 0.8333, 1.0, 0.1708], ["Ga", 0.6667, 0.1667, 0.1708], ["Ga", 0.8333, 0.5, 0.1708], ["Ga", 0.0, 0.8333, 0.1708], ["Ga", 1.0, 0.3333, 0.1708], ["N", 0.0, 0.5, 0.1849], ["N", 0.1667, 0.8333, 0.1849], ["N", 0.0, 0.0, 0.1849], ["N", 0.1667, 0.3333, 0.1849], ["N", 0.3333, 0.6667, 0.1849], ["N", 0.3333, 0.1667, 0.1849], ["N", 0.5, 0.5, 0.1849], ["N", 0.6667, 0.8333, 0.1849], ["N", 0.5, 0.0, 0.1849], ["N", 0.6667, 0.3333, 0.1849], ["N", 0.8333, 0.6667, 0.1849], ["N", 0.8333, 0.1667, 0.1849], ["Ga", 0.0, 0.5, 0.2278], ["Ga", 0.1667, 0.8333, 0.2278], ["Ga", 0.0, 0.0, 0.2278], ["Ga", 0.1667, 0.3333, 0.2278], ["Ga", 0.3333, 0.6667, 0.2278], ["Ga", 0.3333, 0.1667, 0.2278], ["Ga", 0.5, 0.5, 0.2278], ["Ga", 0.6667, 0.8333, 0.2278], ["Ga", 0.5, 0.0, 0.2278], ["Ga", 0.6667, 0.3333, 0.2278], ["Ga", 0.8333, 0.6667, 0.2278], ["Ga", 0.8333, 0.1667, 0.2278], ["N", 0.1667, 0.6667, 0.2418], ["N", 0.3333, 1.0, 0.2418], ["N", 0.1667, 0.1667, 0.2418], ["N", 0.3333, 0.5, 0.2418], ["N", 0.5, 0.8333, 0.2418], ["N", 0.5, 0.3333, 0.2418], ["N", 0.6667, 0.6667, 0.2418], ["N", 0.8333, 1.0, 0.2418], ["N", 0.6667, 0.1667, 0.2418], ["N", 0.8333, 0.5, 0.2418], ["N", 0.0, 0.8333, 0.2418], ["N", 1.0, 0.3333, 0.2418], ["H", 0.3333, 1.0, 0.2642], ["H", 0.1667, 0.1667, 0.2642], ["H", 0.3333, 0.5, 0.2642], ["H", 0.5, 0.8333, 0.2642], ["H", 0.6667, 0.6667, 0.2642], ["H", 0.6667, 0.1667, 0.2642], ["H", 0.8333, 0.5, 0.2642], ["H", 0.0, 0.8333, 0.2642], ["H", 1.0, 0.3333, 0.2642], ["O", 0.2463, 0.3417, 0.8551], ["N", 0.9783, 0.2771, 0.8738], ["Si", 0.8333, 0.4796, 0.9319], ["Al", 0.9042, 0.3386, 0.7386], ["O", 0.9201, 0.6952, 0.7566], ["Al", 0.1541, 0.3287, 0.7187], ["O", 0.7856, 0.727, 0.958], ["Al", 0.0831, 0.0363, 0.7287], ["N", 0.2133, 0.1863, 0.7986], ["O", 0.3417, 0.6179, 0.7603], ["Al", 0.5026, 0.8481, 0.8569], ["O", 0.8905, 0.7019, 0.6547], ["Al", 0.7084, 0.8104, 0.8299], ["Si", 0.817, 0.9894, 0.6684], ["O", 0.5349, 0.6435, 0.9268], ["N", 0.0378, 0.8875, 0.704], ["N", 0.219, 0.1798, 0.9058], ["Al", 0.5802, 0.9163, 0.7827], ["N", 0.6894, 0.8838, 0.7571], ["O", 0.5234, 0.8417, 0.8976], ["N", 0.59, 0.3054, 0.8071], ["N", 0.5474, 0.806, 0.817], ["O", 0.9701, 0.859, 0.9027], ["N", 0.9742, 0.4353, 0.7737], ["Al", 0.1968, 0.169, 0.9465], ["Al", 0.8396, 0.8825, 0.882], ["Al", 0.3343, 0.9818, 0.9363], ["Al", 0.4576, 0.5993, 0.7895], ["Al", 0.0219, 0.0495, 0.7964], ["Al", 0.8697, 0.7109, 0.8316], ["O", 0.3353, 0.4605, 0.7039], ["Si", 0.8961, 0.0511, 0.9445], ["Si", 0.793, 0.5907, 0.7321], ["Si", 0.49, 0.8109, 0.6689], ["N", 0.1409, 0.7089, 0.7953], ["Si", 0.7394, 0.3873, 0.8273], ["N", 0.7471, 0.7011, 0.8609], ["Al", 0.4937, 0.4684, 0.7259], ["Al", 0.8669, 0.2429, 0.7936], ["Si", 0.2015, 0.755, 0.8837], ["N", 0.9622, 0.9819, 0.7592], ["N", 0.7036, 0.1428, 0.91], ["N", 0.0679, 0.6216, 0.8628], ["N", 0.042, 0.4032, 0.7092], ["N", 0.5192, 0.3417, 0.7071], ["Si", 0.2766, 0.2837, 0.7675], ["Si", 0.1512, 0.668, 0.9443], ["O", 0.4844, 0.3944, 0.8838], ["O", 0.2131, 0.9036, 0.9004], ["N", 0.1869, 0.7014, 0.7148], ["Al", 0.1325, 0.0069, 0.8857], ["Al", 0.3263, 0.2653, 0.8301], ["N", 0.9491, 0.969, 0.6543], ["Al", 0.8594, 0.045, 0.7391], ["Al", 0.8344, 0.5293, 0.6699], ["Al", 0.3925, 0.6441, 0.9054], ["N", 0.6735, 0.642, 0.7228], ["O", 0.729, 0.3466, 0.9548], ["O", 0.0062, 0.0311, 0.8651], ["O", 0.5665, 0.474, 0.9644], ["Al", 0.8867, 0.3024, 0.6821], ["O", 0.4226, 0.8768, 0.7622], ["Al", 0.1927, 0.6677, 0.8298], ["Al", 0.3521, 0.7448, 0.7341], ["N", 0.7411, 0.5575, 0.9168], ["Al", 0.6651, 0.5142, 0.878], ["O", 0.6576, 0.108, 0.791], ["N", 0.4756, 0.1677, 0.9097], ["N", 0.6544, 0.8718, 0.6548], ["O", 0.1603, 0.8904, 0.6534], ["Si", 0.532, 0.1494, 0.7909], ["Al", 0.2738, 0.8765, 0.7813], ["Al", 0.9598, 0.5904, 0.7844], ["O", 0.9359, 0.1443, 0.8123], ["O", 0.8501, 0.1528, 0.6585], ["N", 0.4409, 0.4324, 0.7655], ["O", 0.0173, 0.0195, 0.959], ["N", 0.9763, 0.628, 0.9447], ["N", 0.4561, 0.4671, 0.8221], ["Al", 0.9065, 0.7356, 0.93], ["N", 0.9791, 0.4893, 0.6617], ["Al", 0.6184, 0.1927, 0.8814], ["Al", 0.1642, 0.3987, 0.9456], ["N", 0.3865, 0.0189, 0.8066], ["Si", 0.3359, 0.4879, 0.6678], ["Al", 0.6309, 0.9626, 0.926], ["N", 0.2533, 0.3287, 0.9662], ["Al", 0.6263, 0.2926, 0.7269], ["O", 0.4935, 0.79, 0.7058], ["N", 0.2624, 0.1882, 0.7361], ["O", 0.8682, 0.1852, 0.7573], ["Al", 0.3329, 0.0, 0.67], ["Al", 0.5915, 0.4669, 0.7915], ["Al", 0.0861, 0.788, 0.7284], ["O", 0.4029, 0.6279, 0.866], ["O", 0.3797, 0.0415, 0.7055], ["N", 0.5017, 0.0055, 0.9529], ["N", 0.3705, 0.65, 0.6563], ["N", 0.9947, 0.2264, 0.9362], ["N", 0.2095, 0.9353, 0.7517], ["O", 0.5446, 0.0577, 0.8551], ["O", 0.9025, 0.4184, 0.909], ["O", 0.2965, 0.0952, 0.9596], ["Al", 0.8891, 0.2488, 0.909], ["Al", 0.1538, 0.3024, 0.8888], ["O", 0.2165, 0.8254, 0.9604], ["Al", 0.1706, 0.5025, 0.7787], ["N", 0.7243, 0.3834, 0.8651], ["O", 0.6526, 0.6556, 0.7881], ["O", 0.784, 0.955, 0.7035], ["N", 0.8206, 0.5515, 0.8126], ["Al", 0.9352, 0.4298, 0.8667], ["N", 0.7479, 0.0019, 0.9651], ["Si", 0.3856, 0.2296, 0.8911], ["Si", 0.054, 0.5584, 0.6984], ["O", 0.4391, 0.9263, 0.6566], ["O", 0.1713, 0.3498, 0.7585], ["N", 0.7605, 0.2668, 0.7114], ["O", 0.8068, 0.9547, 0.9154], ["O", 0.1883, 0.3647, 0.6554], ["N", 0.3161, 0.8334, 0.8537], ["O", 0.7083, 0.4466, 0.7525], ["O", 0.2448, 0.4554, 0.9107], ["Al", 0.5112, 0.3321, 0.6688], ["O", 0.4588, 0.457, 0.6542], ["O", 0.3841, 0.164, 0.6528], ["O", 0.4948, 0.1631, 0.755], ["Si", 0.6363, 0.5948, 0.9407], ["O", 0.753, 0.9524, 0.8572], ["N", 0.1618, 0.5465, 0.9663], ["N", 0.3237, 0.1235, 0.8578], ["Al", 0.9162, 0.1186, 0.8506], ["Al", 0.6528, 0.7966, 0.7217], ["Si", 0.3438, 0.5031, 0.8407], ["Si", 0.3827, 0.011, 0.8434], ["Si", 0.0044, 0.8628, 0.6689], ["O", 0.8498, 0.3264, 0.827], ["N", 0.6801, 0.394, 0.6531], ["O", 0.0236, 0.152, 0.7136], ["N", 0.2503, 0.5415, 0.8165], ["Al", 0.8081, 0.8157, 0.7733], ["N", 0.904, 0.5773, 0.7076], ["Al", 0.6042, 0.1823, 0.9372], ["N", 0.2498, 0.6971, 0.9138], ["N", 0.8877, 0.8646, 0.812], ["Si", 0.3365, 0.083, 0.7363]]}, "structure_after_r2scan": {"lattice_angstrom": [[9.567, 5.524, 0.0], [-9.567, 5.524, 0.0], [0.0, 0.0, 45.608]], "sites_fractional": [["Ga", 0.0025, 0.5005, 0.6198], ["Ga", 0.163, 0.8358, 0.6134], ["Ga", 0.9928, 0.9998, 0.6145], ["Ga", 0.1669, 0.3335, 0.6155], ["Ga", 0.3338, 0.6619, 0.6157], ["Ga", 0.3368, 0.1668, 0.6132], ["Ga", 0.499, 0.4963, 0.6135], ["Ga", 0.6628, 0.8345, 0.6152], ["Ga", 0.4959, 0.9924, 0.6147], ["Ga", 0.6719, 0.3425, 0.6145], ["Ga", 0.8367, 0.6688, 0.6138], ["Ga", 0.8333, 0.1665, 0.6155], ["N", 0.1672, 0.6674, 0.6034], ["N", 0.3338, 0.9979, 0.6004], ["N", 0.1662, 0.1655, 0.6022], ["N", 0.3326, 0.4979, 0.5998], ["N", 0.4958, 0.8296, 0.6], ["N", 0.4995, 0.3328, 0.599], ["N", 0.6668, 0.6675, 0.6024], ["N", 0.8285, 0.0015, 0.5999], ["N", 0.6641, 0.1649, 0.6033], ["N", 0.8441, 0.5063, 0.6001], ["N", 0.9995, 0.837, 0.5995], ["N", 0.9992, 0.3338, 0.6024], ["Ga", 0.166, 0.6656, 0.5594], ["Ga", 0.3337, 0.9996, 0.5578], ["Ga", 0.1665, 0.1669, 0.5587], ["Ga", 0.3331, 0.4998, 0.5579], ["Ga", 0.4992, 0.8325, 0.5579], ["Ga", 0.5002, 0.3336, 0.5574], ["Ga", 0.6669, 0.667, 0.5586], ["Ga", 0.8326, 0.0004, 0.5579], ["Ga", 0.6664, 0.1664, 0.559], ["Ga", 0.8359, 0.5012, 0.5583], ["Ga", 0.9998, 0.8339, 0.5575], ["Ga", 0.9999, 0.3342, 0.5591], ["N", 0.0, 0.5, 0.5442], ["N", 0.1667, 0.8333, 0.5442], ["N", 0.0, 0.0, 0.5442], ["N", 0.1667, 0.3333, 0.5442], ["N", 0.3333, 0.6667, 0.5442], ["N", 0.3333, 0.1667, 0.5442], ["N", 0.5, 0.5, 0.5442], ["N", 0.6667, 0.8333, 0.5442], ["N", 0.5, 0.0, 0.5442], ["N", 0.6667, 0.3333, 0.5442], ["N", 0.8333, 0.6667, 0.5442], ["N", 0.8333, 0.1667, 0.5442], ["Ga", 0.0, 0.5, 0.5013], ["Ga", 0.1667, 0.8333, 0.5013], ["Ga", 0.0, 0.0, 0.5013], ["Ga", 0.1667, 0.3333, 0.5013], ["Ga", 0.3333, 0.6667, 0.5013], ["Ga", 0.3333, 0.1667, 0.5013], ["Ga", 0.5, 0.5, 0.5013], ["Ga", 0.6667, 0.8333, 0.5013], ["Ga", 0.5, 0.0, 0.5013], ["Ga", 0.6667, 0.3333, 0.5013], ["Ga", 0.8333, 0.6667, 0.5013], ["Ga", 0.8333, 0.1667, 0.5013], ["N", 0.1667, 0.6667, 0.4873], ["N", 0.3333, 1.0, 0.4873], ["N", 0.1667, 0.1667, 0.4873], ["N", 0.3333, 0.5, 0.4873], ["N", 0.5, 0.8333, 0.4873], ["N", 0.5, 0.3333, 0.4873], ["N", 0.6667, 0.6667, 0.4873], ["N", 0.8333, 1.0, 0.4873], ["N", 0.6667, 0.1667, 0.4873], ["N", 0.8333, 0.5, 0.4873], ["N", 0.0, 0.8333, 0.4873], ["N", 1.0, 0.3333, 0.4873], ["Ga", 0.1667, 0.6667, 0.4444], ["Ga", 0.3333, 1.0, 0.4444], ["Ga", 0.1667, 0.1667, 0.4444], ["Ga", 0.3333, 0.5, 0.4444], ["Ga", 0.5, 0.8333, 0.4444], ["Ga", 0.5, 0.3333, 0.4444], ["Ga", 0.6667, 0.6667, 0.4444], ["Ga", 0.8333, 1.0, 0.4444], ["Ga", 0.6667, 0.1667, 0.4444], ["Ga", 0.8333, 0.5, 0.4444], ["Ga", 0.0, 0.8333, 0.4444], ["Ga", 1.0, 0.3333, 0.4444], ["N", 0.0, 0.5, 0.4303], ["N", 0.1667, 0.8333, 0.4303], ["N", 0.0, 0.0, 0.4303], ["N", 0.1667, 0.3333, 0.4303], ["N", 0.3333, 0.6667, 0.4303], ["N", 0.3333, 0.1667, 0.4303], ["N", 0.5, 0.5, 0.4303], ["N", 0.6667, 0.8333, 0.4303], ["N", 0.5, 0.0, 0.4303], ["N", 0.6667, 0.3333, 0.4303], ["N", 0.8333, 0.6667, 0.4303], ["N", 0.8333, 0.1667, 0.4303], ["Ga", 0.0, 0.5, 0.3874], ["Ga", 0.1667, 0.8333, 0.3874], ["Ga", 0.0, 0.0, 0.3874], ["Ga", 0.1667, 0.3333, 0.3874], ["Ga", 0.3333, 0.6667, 0.3874], ["Ga", 0.3333, 0.1667, 0.3874], ["Ga", 0.5, 0.5, 0.3874], ["Ga", 0.6667, 0.8333, 0.3874], ["Ga", 0.5, 0.0, 0.3874], ["Ga", 0.6667, 0.3333, 0.3874], ["Ga", 0.8333, 0.6667, 0.3874], ["Ga", 0.8333, 0.1667, 0.3874], ["N", 0.1667, 0.6667, 0.3734], ["N", 0.3333, 1.0, 0.3734], ["N", 0.1667, 0.1667, 0.3734], ["N", 0.3333, 0.5, 0.3734], ["N", 0.5, 0.8333, 0.3734], ["N", 0.5, 0.3333, 0.3734], ["N", 0.6667, 0.6667, 0.3734], ["N", 0.8333, 1.0, 0.3734], ["N", 0.6667, 0.1667, 0.3734], ["N", 0.8333, 0.5, 0.3734], ["N", 0.0, 0.8333, 0.3734], ["N", 1.0, 0.3333, 0.3734], ["H", 0.3333, 1.0, 0.351], ["H", 0.1667, 0.1667, 0.351], ["H", 0.3333, 0.5, 0.351], ["H", 0.5, 0.8333, 0.351], ["H", 0.6667, 0.6667, 0.351], ["H", 0.6667, 0.1667, 0.351], ["H", 0.8333, 0.5, 0.351], ["H", 0.0, 0.8333, 0.351], ["H", 1.0, 0.3333, 0.351], ["Ga", 0.0154, 0.5039, 1.0], ["Ga", 0.1711, 0.8363, 0.0022], ["Ga", 0.0028, 0.003, 0.0023], ["Ga", 0.1726, 0.3273, 0.0028], ["Ga", 0.3149, 0.6545, 0.0004], ["Ga", 0.3327, 0.1611, 0.0004], ["Ga", 0.4899, 0.4929, 0.9999], ["Ga", 0.6758, 0.8516, 0.9974], ["Ga", 0.4977, 0.9982, 0.9947], ["Ga", 0.6727, 0.3404, 0.9999], ["Ga", 0.8259, 0.6731, 0.9991], ["Ga", 0.8222, 0.1503, 0.9994], ["N", 0.165, 0.672, 0.0176], ["N", 0.3383, 0.9997, 0.0146], ["N", 0.1694, 0.1592, 0.0167], ["N", 0.3339, 0.5036, 0.0162], ["N", 0.4943, 0.8294, 0.0102], ["N", 0.5004, 0.3293, 0.0136], ["N", 0.6612, 0.6718, 0.0134], ["N", 0.8397, 0.9992, 0.0173], ["N", 0.6643, 0.1676, 0.0124], ["N", 0.8402, 0.5078, 0.0115], ["N", 0.9993, 0.8327, 0.0124], ["N", 0.9951, 0.325, 0.0128], ["Ga", 0.1669, 0.6674, 0.0587], ["Ga", 0.3353, 0.0005, 0.0568], ["Ga", 0.1672, 0.1655, 0.0582], ["Ga", 0.3345, 0.5016, 0.0579], ["Ga", 0.4991, 0.8329, 0.055], ["Ga", 0.4997, 0.3324, 0.0567], ["Ga", 0.6655, 0.6683, 0.0561], ["Ga", 0.8338, 0.9996, 0.0584], ["Ga", 0.6656, 0.1661, 0.0559], ["Ga", 0.8347, 0.5016, 0.056], ["Ga", 0.9997, 0.8331, 0.0566], ["Ga", 0.9984, 0.3313, 0.0562], ["N", 0.0, 0.5, 0.071], ["N", 0.1667, 0.8333, 0.071], ["N", 0.0, 0.0, 0.071], ["N", 0.1667, 0.3333, 0.071], ["N", 0.3333, 0.6667, 0.071], ["N", 0.3333, 0.1667, 0.071], ["N", 0.5, 0.5, 0.071], ["N", 0.6667, 0.8333, 0.071], ["N", 0.5, 0.0, 0.071], ["N", 0.6667, 0.3333, 0.071], ["N", 0.8333, 0.6667, 0.071], ["N", 0.8333, 0.1667, 0.071], ["Ga", 0.0, 0.5, 0.1139], ["Ga", 0.1667, 0.8333, 0.1139], ["Ga", 0.0, 0.0, 0.1139], ["Ga", 0.1667, 0.3333, 0.1139], ["Ga", 0.3333, 0.6667, 0.1139], ["Ga", 0.3333, 0.1667, 0.1139], ["Ga", 0.5, 0.5, 0.1139], ["Ga", 0.6667, 0.8333, 0.1139], ["Ga", 0.5, 0.0, 0.1139], ["Ga", 0.6667, 0.3333, 0.1139], ["Ga", 0.8333, 0.6667, 0.1139], ["Ga", 0.8333, 0.1667, 0.1139], ["N", 0.1667, 0.6667, 0.1279], ["N", 0.3333, 1.0, 0.1279], ["N", 0.1667, 0.1667, 0.1279], ["N", 0.3333, 0.5, 0.1279], ["N", 0.5, 0.8333, 0.1279], ["N", 0.5, 0.3333, 0.1279], ["N", 0.6667, 0.6667, 0.1279], ["N", 0.8333, 1.0, 0.1279], ["N", 0.6667, 0.1667, 0.1279], ["N", 0.8333, 0.5, 0.1279], ["N", 0.0, 0.8333, 0.1279], ["N", 1.0, 0.3333, 0.1279], ["Ga", 0.1667, 0.6667, 0.1708], ["Ga", 0.3333, 1.0, 0.1708], ["Ga", 0.1667, 0.1667, 0.1708], ["Ga", 0.3333, 0.5, 0.1708], ["Ga", 0.5, 0.8333, 0.1708], ["Ga", 0.5, 0.3333, 0.1708], ["Ga", 0.6667, 0.6667, 0.1708], ["Ga", 0.8333, 1.0, 0.1708], ["Ga", 0.6667, 0.1667, 0.1708], ["Ga", 0.8333, 0.5, 0.1708], ["Ga", 0.0, 0.8333, 0.1708], ["Ga", 1.0, 0.3333, 0.1708], ["N", 0.0, 0.5, 0.1849], ["N", 0.1667, 0.8333, 0.1849], ["N", 0.0, 0.0, 0.1849], ["N", 0.1667, 0.3333, 0.1849], ["N", 0.3333, 0.6667, 0.1849], ["N", 0.3333, 0.1667, 0.1849], ["N", 0.5, 0.5, 0.1849], ["N", 0.6667, 0.8333, 0.1849], ["N", 0.5, 0.0, 0.1849], ["N", 0.6667, 0.3333, 0.1849], ["N", 0.8333, 0.6667, 0.1849], ["N", 0.8333, 0.1667, 0.1849], ["Ga", 0.0, 0.5, 0.2278], ["Ga", 0.1667, 0.8333, 0.2278], ["Ga", 0.0, 0.0, 0.2278], ["Ga", 0.1667, 0.3333, 0.2278], ["Ga", 0.3333, 0.6667, 0.2278], ["Ga", 0.3333, 0.1667, 0.2278], ["Ga", 0.5, 0.5, 0.2278], ["Ga", 0.6667, 0.8333, 0.2278], ["Ga", 0.5, 0.0, 0.2278], ["Ga", 0.6667, 0.3333, 0.2278], ["Ga", 0.8333, 0.6667, 0.2278], ["Ga", 0.8333, 0.1667, 0.2278], ["N", 0.1667, 0.6667, 0.2418], ["N", 0.3333, 1.0, 0.2418], ["N", 0.1667, 0.1667, 0.2418], ["N", 0.3333, 0.5, 0.2418], ["N", 0.5, 0.8333, 0.2418], ["N", 0.5, 0.3333, 0.2418], ["N", 0.6667, 0.6667, 0.2418], ["N", 0.8333, 1.0, 0.2418], ["N", 0.6667, 0.1667, 0.2418], ["N", 0.8333, 0.5, 0.2418], ["N", 0.0, 0.8333, 0.2418], ["N", 1.0, 0.3333, 0.2418], ["H", 0.3333, 1.0, 0.2642], ["H", 0.1667, 0.1667, 0.2642], ["H", 0.3333, 0.5, 0.2642], ["H", 0.5, 0.8333, 0.2642], ["H", 0.6667, 0.6667, 0.2642], ["H", 0.6667, 0.1667, 0.2642], ["H", 0.8333, 0.5, 0.2642], ["H", 0.0, 0.8333, 0.2642], ["H", 1.0, 0.3333, 0.2642], ["O", 0.2354, 0.356, 0.8554], ["N", 0.9767, 0.2957, 0.8754], ["Si", 0.8257, 0.4916, 0.9331], ["Al", 0.9085, 0.3465, 0.7393], ["O", 0.9256, 0.7008, 0.7545], ["Al", 0.1554, 0.3268, 0.7199], ["O", 0.779, 0.7382, 0.9589], ["Al", 0.0773, 0.0357, 0.73], ["N", 0.2111, 0.1904, 0.7987], ["O", 0.343, 0.6196, 0.7632], ["Al", 0.4812, 0.846, 0.8573], ["O", 0.8921, 0.7023, 0.6544], ["Al", 0.7103, 0.8348, 0.8333], ["Si", 0.8137, 0.9891, 0.6692], ["O", 0.529, 0.6583, 0.928], ["N", 0.0353, 0.8894, 0.7042], ["N", 0.2202, 0.2003, 0.9067], ["Al", 0.5705, 0.921, 0.7846], ["N", 0.6787, 0.8897, 0.7576], ["O", 0.5168, 0.8518, 0.8974], ["N", 0.5899, 0.3167, 0.8065], ["N", 0.5503, 0.8275, 0.8201], ["O", 0.973, 0.877, 0.9043], ["N", 0.9785, 0.4512, 0.7738], ["Al", 0.1961, 0.1801, 0.9469], ["Al", 0.8473, 0.9017, 0.8828], ["Al", 0.3266, 0.9868, 0.9376], ["Al", 0.4667, 0.586, 0.7859], ["Al", 0.018, 0.0597, 0.7968], ["Al", 0.8689, 0.7242, 0.8304], ["O", 0.3354, 0.461, 0.7039], ["Si", 0.8911, 0.0626, 0.9452], ["Si", 0.7972, 0.601, 0.7305], ["Si", 0.4861, 0.8109, 0.67], ["N", 0.115, 0.7467, 0.8007], ["Si", 0.7362, 0.399, 0.8275], ["N", 0.7508, 0.7181, 0.8615], ["Al", 0.495, 0.468, 0.7244], ["Al", 0.8664, 0.2546, 0.7949], ["Si", 0.195, 0.7724, 0.8855], ["N", 0.9538, 0.9866, 0.7599], ["N", 0.6987, 0.1547, 0.9102], ["N", 0.0544, 0.6421, 0.866], ["N", 0.0468, 0.408, 0.7099], ["N", 0.5216, 0.3406, 0.7065], ["Si", 0.279, 0.2867, 0.7677], ["Si", 0.1432, 0.6764, 0.9452], ["O", 0.4833, 0.4158, 0.8828], ["O", 0.2155, 0.9241, 0.9028], ["N", 0.1854, 0.7043, 0.7165], ["Al", 0.138, 0.0279, 0.8863], ["Al", 0.3175, 0.2862, 0.83], ["N", 0.9444, 0.9673, 0.6546], ["Al", 0.854, 0.0531, 0.7396], ["Al", 0.835, 0.5277, 0.6692], ["Al", 0.3849, 0.6566, 0.9058], ["N", 0.6718, 0.6449, 0.7211], ["O", 0.7228, 0.3565, 0.9559], ["O", 0.0125, 0.0513, 0.8663], ["O", 0.5591, 0.4838, 0.9642], ["Al", 0.8933, 0.3024, 0.6832], ["O", 0.4077, 0.8763, 0.7649], ["Al", 0.1691, 0.6866, 0.8319], ["Al", 0.3487, 0.7467, 0.7367], ["N", 0.7361, 0.571, 0.9176], ["Al", 0.6657, 0.5326, 0.8781], ["O", 0.6534, 0.1159, 0.7909], ["N", 0.4798, 0.1947, 0.9099], ["N", 0.6505, 0.8722, 0.6555], ["O", 0.1585, 0.8923, 0.6535], ["Si", 0.529, 0.1582, 0.7912], ["Al", 0.2623, 0.8926, 0.783], ["Al", 0.9594, 0.6045, 0.7843], ["O", 0.9408, 0.1619, 0.8136], ["O", 0.8493, 0.153, 0.6586], ["N", 0.4483, 0.4286, 0.7641], ["O", 0.0142, 0.032, 0.9595], ["N", 0.9687, 0.6392, 0.9465], ["N", 0.4247, 0.4835, 0.8202], ["Al", 0.9018, 0.7491, 0.9307], ["N", 0.9794, 0.4872, 0.6618], ["Al", 0.6169, 0.2115, 0.8817], ["Al", 0.1582, 0.4079, 0.9464], ["N", 0.3834, 0.0324, 0.8074], ["Si", 0.3328, 0.4875, 0.6681], ["Al", 0.6275, 0.9741, 0.9252], ["N", 0.2488, 0.3383, 0.9665], ["Al", 0.6291, 0.2923, 0.7261], ["O", 0.4877, 0.791, 0.7068], ["N", 0.2561, 0.1955, 0.7352], ["O", 0.8729, 0.1959, 0.7591], ["Al", 0.3302, 0.0012, 0.6704], ["Al", 0.6244, 0.4757, 0.7844], ["Al", 0.0891, 0.7959, 0.729], ["O", 0.3836, 0.6415, 0.8662], ["O", 0.3792, 0.0454, 0.7056], ["N", 0.4972, 0.0155, 0.9529], ["N", 0.3678, 0.6502, 0.6568], ["N", 0.9854, 0.2385, 0.9381], ["N", 0.207, 0.9489, 0.7512], ["O", 0.5385, 0.0787, 0.8558], ["O", 0.8955, 0.4308, 0.9105], ["O", 0.292, 0.1031, 0.9602], ["Al", 0.8837, 0.262, 0.9101], ["Al", 0.1521, 0.3192, 0.8894], ["O", 0.2112, 0.8325, 0.9619], ["Al", 0.1671, 0.4986, 0.7807], ["N", 0.7249, 0.4017, 0.8654], ["O", 0.6552, 0.656, 0.7844], ["O", 0.7795, 0.9568, 0.7042], ["N", 0.8113, 0.5598, 0.8109], ["Al", 0.932, 0.4474, 0.8682], ["N", 0.743, 0.009, 0.966], ["Si", 0.3866, 0.2516, 0.8913], ["Si", 0.0545, 0.5615, 0.6992], ["O", 0.4352, 0.9256, 0.6569], ["O", 0.1754, 0.3566, 0.7598], ["N", 0.7641, 0.2648, 0.7121], ["O", 0.804, 0.9666, 0.9162], ["O", 0.1857, 0.365, 0.6553], ["N", 0.3065, 0.8505, 0.8552], ["O", 0.7131, 0.4542, 0.7512], ["O", 0.2405, 0.4695, 0.912], ["Al", 0.5112, 0.3331, 0.6685], ["O", 0.4546, 0.4559, 0.6541], ["O", 0.3842, 0.1644, 0.6526], ["O", 0.4937, 0.1709, 0.7549], ["Si", 0.6303, 0.6071, 0.9411], ["O", 0.7646, 0.9758, 0.8595], ["N", 0.1551, 0.5544, 0.9669], ["N", 0.3198, 0.1425, 0.8586], ["Al", 0.9216, 0.1388, 0.8518], ["Al", 0.6488, 0.7993, 0.7223], ["Si", 0.3176, 0.5194, 0.8398], ["Si", 0.3787, 0.0296, 0.8442], ["Si", 0.0022, 0.8632, 0.6693], ["O", 0.8455, 0.3379, 0.8274], ["N", 0.6786, 0.4015, 0.6518], ["O", 0.0169, 0.1538, 0.7143], ["N", 0.2051, 0.5478, 0.82], ["Al", 0.7978, 0.8301, 0.7751], ["N", 0.9025, 0.5774, 0.7064], ["Al", 0.598, 0.193, 0.9372], ["N", 0.2439, 0.7113, 0.915], ["N", 0.878, 0.878, 0.8129], ["Si", 0.3365, 0.0946, 0.7355]]}, "definitions": "The barrier for holes is the channel's valence edge less the insulator's, and that for electrons is the insulator's conduction edge less the channel's. By our own rule, the glass's valence edge passes over one filled level for every 20 anions, which in oxides usually puts it 0.2 to 0.7 eV under the highest, and with nitrogen can put it further. Its conduction edge passes over up to as many empty levels that are spread over fewer than ten atoms.", "run_times": ["r²SCAN and HSE06 on the channel's crystal (4 atoms): 11 s on 16 vCPUs (Intel Xeon).", "melt, quench and vibrations of the glass with PET-MAD, 6 runs (130 atoms): 1,244 to 4,023 s each on 4 vCPUs (AMD EPYC, Intel Xeon).", "r²SCAN relaxation of the glass in the DFT code, 6 runs (130 atoms): 96 to 415 s each on 16 vCPUs (AMD EPYC, Intel Xeon).", "levels of the glass in the DFT code, once with HSE06 and twice with dielectric-dependent PBE0, 6 runs (130 atoms): 107 to 414 s each on 16 vCPUs (AMD EPYC, Intel Xeon).", "melt and quench of the insulator on the channel with PET-MAD, 10 runs (314 atoms): 701 to 1,709 s each on 16 vCPUs (AMD EPYC, Intel Xeon).", "r²SCAN relaxation of the stack in the DFT code, 10 runs (404 atoms): 307 to 1,190 s each on 16 vCPUs (AMD EPYC, Intel Xeon)."]}